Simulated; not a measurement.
{"formula": "FrFe2Te3", "space_group": "Cmcm", "property": "relaxed structure and formation energy", "method": {"name": "r²SCAN+rVV10", "program": "dft", "known_error": "On compounds with a large volume per atom in our tests, it missed measured formation enthalpies by 0.06 eV per atom and volumes by 1.7% on average."}, "notes": ["DFT took every step of the relaxation. No distortion of lower symmetry was looked for, except any that an order of spins or orbitals brings, so the crystal may be unstable against one.", "The values with spin–orbit coupling rest on a further run, with no atom moved and the spins started along c. All the others leave it out.", "The hull is built from a list of measured and predicted phases of these elements, in the same method. Most of those were relaxed by a learned potential and then loosely by DFT, which in a few left the potential's cell as it was.", "A label such as Te1 counts that element's sites, in the structure's order.", "Our list of phases has no other structure of this formula, so none was compared.", "Nearly all the compounds of Fr from which the hull is built are copies of like elements' compounds, so a missing competing phase is likelier than usual.", "Francium has no stable isotope, so this crystal is radioactive.", "Its gap is called direct or indirect in the zone of the magnetic cell, which is twice as large as the crystal's primitive cell and folds its bands.", "r²SCAN's large moments can open a gap in a chalcogenide or pnictide of Fe, Co or Ni that is really a metal, as FeSe is, though a real gap may also be over twice as wide.", "r²SCAN+rVV10 can choose the wrong magnetic order, or give one to a crystal that really has none."], "structure": {"cell": {"a": 10.445, "b": 12.636, "c": 6.082}, "sites": [["Fr", "4c", 0, 0.1534, 0.25], ["Fe", "8e", 0.37, 0, 0], ["Te", "4c", 0, 0.63, 0.25], ["Te", "8g", 0.2344, 0.8832, 0.25]], "relaxed_in": "r²SCAN+rVV10", "before_relaxation": {"source": "a guess, made by putting other elements into another crystal's structure, with its cell estimated from like compounds, by learned potentials and a fit to DFT's volumes", "space_group": "Cmcm", "cell": {"a": 10.392, "b": 13.389, "c": 5.782}, "sites": [["Fr", "4c", 0, 0.1448, 0.25], ["Fe", "8e", 0.3798, 0, 0], ["Te", "4c", 0, 0.6351, 0.25], ["Te", "8g", 0.2481, 0.8775, 0.25]]}}, "values": {"formation_energy_eV_per_atom": -0.497, "energy_above_hull_meV_per_atom": 0, "band_gap_eV": 0.91, "gap_is_direct": false, "least_direct_gap_eV": 0.93, "density_g_per_cm3": 5.94, "volume_Å3_per_atom": 33.45, "magnetic_order": "antiferromagnetic", "kind_of_order_is_decided_in_this_method": true, "net_moment_μB_per_formula_unit": 0.0, "formation_energy_with_spin_orbit_eV_per_atom": -0.494, "band_gap_with_spin_orbit_eV": 0.86, "dimensions_of_bonding": 3, "is_polar": false, "nearest_neighbours_Å": {"Fe–Te": 2.55, "Fr–Te": 3.93}, "neighbours": {"Fr": "10 Te at 3.93 to 4.20 Å", "Fe": "4 Te (2 at 2.55 and 2 at 2.62 Å) and 3 Fe (1 at 2.72 and 2 at 3.04 Å) [FeTe₄ tetrahedron, angles 106 to 118°]", "Te1": "4 Fe at 2.62 Å and 2 Fr at 4.09 Å", "Te2": "2 Fe at 2.55 Å (73° apart) and 4 Fr (2 at 3.93, 1 at 4.02 and 1 at 4.20 Å)"}, "lowest_mixture_of_other_formulas": [{"formula": "FrFeTe2", "space_group": "Immm", "share_of_atoms": 0.667, "formation_energy_eV_per_atom": -0.639, "structure_is_by_analogy": true}, {"formula": "FeTe", "space_group": "Cmme", "share_of_atoms": 0.333, "formation_energy_eV_per_atom": -0.103, "structure_is_from": "the Materials Project"}], "energy_above_that_mixture_meV_per_atom": -37}, "notes_on_the_results": {"notes": ["Through its 4 Te, Fe shares edges with 3 Fe, and corners with 2 Fe (Fe–Te–Fe 102°). That count leaves out Fr.", "The formation energy is relative to bcc Fr (a calculated form, as the solid has never been made), ferromagnetic bcc Fe and trigonal Te.", "The relaxed crystal is itself among the listed phases, one built by analogy with a form of CsFe₂Te₃."]}, "run_times": {"relaxation_and_ground_state": ["r²SCAN+rVV10 single point, 2 runs (12 atoms): 56 s (120 k-points, light settings) and 1.8 min (32 k-points, spin-polarised) on 4 vCPUs (Intel Xeon).", "r²SCAN+rVV10 single point, 33 runs (spin-polarised): from 16 s (12 atoms, 120 k-points, light settings) to 2.9 min (24 atoms, 64 k-points, light settings) on 16 vCPUs, summing to 41 min.", "r²SCAN+rVV10 relaxation, 5 runs (spin-polarised): from 70 s (24 atoms, 45 k-points, 2 steps) to 7.5 min (24 atoms, 45 k-points, 9 steps) on 16 vCPUs, summing to 22 min.", "r²SCAN+rVV10 single point with band energies, 3 runs (24 atoms, spin-polarised): from 79 s (18 k-points, bands at 16 k-points) to 7.6 min (50 k-points, bands at 86 k-points) on 16 vCPUs (Intel Xeon), summing to 13 min.", "r²SCAN+rVV10+SOC single point with band energies (24 atoms, 18 k-points, bands at 16 k-points): 10 min on 16 vCPUs (AMD EPYC).", "Together these used 23 vCPU-hours."]}}